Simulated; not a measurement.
{"step": "SiCl2I2* → SiClI2* + Cl*", "face": "IrSi(011)", "about": "Part of a network of reactions for the thermal atomic layer deposition of IrSi on itself. The slab was cut from the crystal at rev-vdW-DF2's lattice (a = 5.556, b = 3.295, c = 6.265 Å), and is 7.4 Å thick, with its lowest 50% of atoms held and Si outermost. In rev-vdW-DF2 it had the lowest surface energy, by only 1 to 3%, of 38 endings of 9 low-index faces that aren't polar, each in its smallest cell, at chemical potentials midway between those of the film's equilibria with its two neighbouring solids. In rev-vdW-DF2's tests of this slab with Cl, CO and an adatom, a finer k-mesh than the energies' moved an energy of adsorption by up to 0.03 eV (1.6%), and more held layers by 0.07 eV (4.1%), where the percentages are of those energies' mean size.", "method": "Plane-wave PAW DFT in our DFT code. rev-vdW-DF2 made the structures and vibrations, from starts that learned potentials proposed, and r²SCAN+rVV10, optB88-vdW and RPBE are single points on those structures. optB88-vdW is close kin to rev-vdW-DF2, so their agreement shows little, and RPBE has no dispersion, so it binds large fragments too weakly. A star marks what is adsorbed. Each fragment is alone in its cell on a clean face, where a film that grows is crowded and rough. Energies are electronic, with no zero-point energy unless they say so. The slab is Ir48Si48, with its lowest 48 atoms held, in a cell of 1.57 nm² by 27.5 Å, with a dipole correction. Its k-mesh is 2×2 shifted for structures and 2×2 shifted for energies, which are extrapolated from a Gaussian smearing of 0.2 eV. Each energy had a search for lower electronic states. rev-vdW-DF2's also tested for a magnet, and the other methods have spin only where it found one. Wavenumbers are with the slab held still, so by the reduced mass the stretch of a bond to one of its atoms is too low, by up to about half where that atom is much the lighter. Reactants and products are each at their lowest found, and apart, from runs that aren't among those timed here. For a metal complex that any cycle doses, a whole silane, H2, O2, O3 and N2O, that is only among the forms in which it lands from the gas. Free molecules and solids were relaxed in rev-vdW-DF2 too, in cells and meshes of their own, and each method has one cutoff for them and the slab. Atoms count as bonded within 1.22 times the sum of their covalent radii plus 0.1 Å, and hollows of different stacking aren't told apart.", "search": "The learned potential PET-MAD began 36 scans and 80 guesses with the bonds half made, and refined the lowest, which it also tried at 24 other places. Another learned potential climbed from 32 copies of the lowest tops. DFT tried 2 of the lowest paths, and a lower one may exist. Moves between sites and conformers are taken to be faster than the step. One calculator jumped between all these structures, which is the likely cause of any warning on its trajectory's energy.", "known_errors": ["Against 15 barriers of small molecules on Ru, Rh, Ir and NiAl, derived from measurements (three are those of functionals that match molecular beams, one of them RPBE), the mean absolute error was 0.41 eV (46% of the mean size) in rev-vdW-DF2, 0.50 (55%) in r²SCAN+rVV10, 0.35 (39%) in optB88-vdW and 0.16 (18%) in RPBE. On average rev-vdW-DF2 put the 7 from the gas 0.56 eV (77%) too low, the 5 splittings on the surface 0.29 eV (31%) too low and the 3 recombinations 0.28 eV (22%) too high. In rev-vdW-DF2, 29 differences between them of over 0.2 eV (0.87 on average) were 58% off, and 86% had the right sign. So rev-vdW-DF2 missed our pass mark (0.2 eV and 25%, with differences under 50% off and 85% right in sign). RPBE met it. Trends between faces are barely tested. No measured case had a halogen, a precursor or a large ligand, or was on Mo or a silicide.", "A random 162 steps were searched again on PET-MAD alone, about three times as hard and from another seed. In rev-vdW-DF2 its top was over 0.1 eV lower (about 14% of a typical barrier) in 24, and that much higher in 11. Only 10 of the lower ones were converged saddles that lead to the products, and those were at most 0.5 eV lower.", "As a test of the program alone, VASP made r²SCAN+rVV10 single points on the same structures for 1099 steps of smaller fragments without spin. Its barriers differed from our DFT code's by a mean 0.004 eV (0.6% of their mean size), and by at most 0.03."], "outcome": "On the lowest proposed path DFT couldn't converge this step's saddle, so the barrier is only an estimate, which may be too high or too low. The top is no stationary point: DFT relaxed it with its reacting coordinates held where PET-MAD's path was highest, and with springs on any other bond within the adsorbate that was about to part. ", "reaction_energy_eV": {"rev-vdW-DF2": -1.79, "r²SCAN+rVV10": -2.05, "optB88-vdW": -1.72, "RPBE": -1.65, "range": "0.40 eV, 22% of their mean size (0.33 eV without RPBE)", "signs": "agree"}, "in_rev-vdW-DF2": {"apart": {"SiCl2I2*": "I to 1 Si; I to 1 Ir", "Cl*": "Cl to 1 Si", "SiClI2*": "Si to 1 Ir; I to 1 Si (×2)"}, "at_the_top": {"bonds_to_the_slab_Å": {"Cl3–Ir(s)": [2.71], "I4–Si(s)": [2.65], "I5–Si(s)": [2.59]}, "own_bonds_Å": {"Cl1–Si2": 2.12, "Si2–Cl3": 2.43, "Si2–I4": 2.78, "Si2–I5": 3.01}, "bader_charge_e": -0.68, "bader_charges_e": {"Cl1": -0.71, "Si2": 1.22, "Cl3": -0.53, "I4": -0.32, "I5": -0.35}, "work_function_eV": {"clean": 4.95, "with_it": 5.04}, "d_band_centre_of_the_bonded_atoms_when_clean_eV": -2.14, "largest_move_of_a_slab_atom_Å": 0.15, "wavenumbers_cm-1": "78i 24i 21 25 34 41 49 84 91 96 105 111 227 239 452", "structure_Å": "Cl1 0.00 0.00 5.35; Si2 0.43 -0.59 3.36; Cl3 -1.12 0.34 1.74; I4 2.46 1.20 2.75; I5 1.49 -3.30 2.59; Ir(s) 0.27 -0.34 -0.49; Si(s) 2.29 0.82 0.14; Si(s) 1.01 -2.60 0.14"}}, "notes": ["SiCl2I2* is taken as it lands from the gas, with no full bond from its Si to the slab. A form with one may be much lower, and may be the one in which it lands on another face.", "In RPBE the reactant lies above the free molecule at this structure, so that method's rates here mean little."], "run_times": ["a search for a fragment's poses with the learned potential PET-MAD (101 atoms): 477 s on 16 vCPUs (AMD EPYC).", "a search for a step's saddles with the learned potential PET-MAD (101 atoms): 3,938 s on 16 vCPUs (AMD EPYC).", "rev-vdW-DF2 search for a saddle and its ends in our DFT code, with the learned potential PET-MAD choosing the steps, 2 runs (101 atoms): 908 to 4,554 s each on 16 vCPUs (AMD EPYC).", "rev-vdW-DF2 relaxation of a slab in our DFT code (96 atoms): 55 s on 16 vCPUs (AMD EPYC).", "rev-vdW-DF2 single point on a slab in our DFT code, with a search for lower electronic states, 3 runs (96 to 101 atoms): 26 to 300 s each on 16 vCPUs (AMD EPYC).", "r²SCAN+rVV10 single point on a slab in our DFT code, with a search for lower electronic states, 2 runs (96 to 101 atoms): 161 to 350 s each on 16 vCPUs (AMD EPYC, Intel Xeon).", "optB88-vdW single point on a slab in our DFT code, with a search for lower electronic states, 2 runs (96 to 101 atoms): 31 to 48 s each on 16 vCPUs (AMD EPYC).", "RPBE single point on a slab in our DFT code, with a search for lower electronic states, 2 runs (96 to 101 atoms): 26 to 37 s each on 16 vCPUs (AMD EPYC).", "searches for saddles and their ends with a learned potential, and not DFT (101 atoms): 21 s on one shared H100.", "rev-vdW-DF2 force constants of an adsorbate by finite differences in our DFT code (101 atoms): 699 s on 16 vCPUs (AMD EPYC)."]}